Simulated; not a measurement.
{"formula": "ZrNb2Sb", "space_group": "Cmcm", "property": "Mössbauer parameters", "of": {"nucleus": "121Sb"}, "method": {"name": "r²SCAN", "program": "dft", "known_error": "In our tests its isomer shifts missed 16 measured ones by 0.5 mm/s on average, and its quadrupole couplings missed 83 measured ones of various elements, three of them Sb's, by 10% in the median."}, "notes": ["The parameters are for atoms at rest. Velocities are for the γ ray of 37.13 keV. The coupling is eQVzz, for the ground level's tabulated quadrupole moment Q of −543 mb (Stone, IAEA, INDC(NDS)-0833, 2021).", "The isomer shift is against InSb, from the density at the nucleus by a straight line that is fitted to the measured shifts of 16 sites. In our tests that line put InSb itself at +0.47 mm/s, and not at zero. How well it ranks similar crystals hasn't been tested.", "Spin–orbit coupling is left out, which can move the gradients at and beside Sb. In our tests it moved some heavy elements' by next to nothing, and Bi's in Bi₂Se₃ by over half.", "Where the asymmetry is near 1, the signs and Vzz's axis say little."], "values": {"sites": {"Sb": {"isomer_shift_mm_per_s": 2.31, "quadrupole_coupling_mm_per_s": 0.58, "Vzz_1e21_V_per_m2": -1.32, "asymmetry": 0.89, "Vzz_axis": "along b (towards a neighbouring Zr)"}}}, "structure": {"cell": {"a": 4.375, "b": 20.443, "c": 3.642}, "sites": [["Zr", "4c", 0, 0.1945, 0.25], ["Nb", "4c", 0, 0.5554, 0.25], ["Nb", "4c", 0, 0.9406, 0.25], ["Sb", "4c", 0, 0.3387, 0.25]], "relaxed_in": "r²SCAN", "starting_structure": "a calculated one from the Alexandria database"}, "ground_state": {"method": "r²SCAN", "program": "dft", "energy_above_hull_meV_per_atom": 24, "magnetic_order": "none"}, "notes_on_the_results": {"notes": ["By Löwdin's projections, Sb's valence shell holds 1.43 s and 3.67 p electrons, of which the p orbital along the axis of Vzz holds 1.24 electrons, and the two across it 1.21 each on average. These counts move charge from anions to cations, so they compare only between sites with like neighbours, and to about 0.03 electron. In our tests an imbalance of under 0.2 electron followed the gradient poorly. In a few test crystals an s electron was worth about −19 mm/s of shift, and a p electron +1.", "The remaining notes are on the crystal's structure and ground state.", "Another structure of this formula, one built by analogy with a form of ZrTi₂Sb, in space group Cmcm too, with much the same sites, lies 19 meV per atom below the crystal."]}, "run_times": {"this_property": ["r²SCAN single point with electric field gradients, 2 runs (8 atoms): 16 s (1,152 k-points) and 20 s (2,448 k-points) on 16 vCPUs.", "r²SCAN single point (8 atoms, 560 k-points): 30 s on 4 vCPUs (AMD EPYC).", "Together these used 12 vCPU-minutes."]}}